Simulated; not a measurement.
{"formula": "Rb3KAs2O5", "space_group": "Cm", "property": "spin–orbit splittings at the band edges", "method": {"name": "r²SCAN with spin–orbit coupling", "program": "dft", "known_error": "In our tests on 11 semiconductors with no atom heavier than tellurium, r²SCAN's split-off energies were typically 5% under the measured ones (in Carrier and Wei, arXiv:cond-mat/0403409), while its gaps are usually too narrow, and its spin splittings have had only one test against measurement (Sakano et al., arXiv:1205.3005)."}, "notes": ["The bands, and so the gap, were made self-consistent with spin–orbit coupling, with no atom moved.", "Coordinates of k are in the reciprocal axes of the conventional cell.", "The remaining notes are on the crystal's structure and ground state.", "The gap in r²SCAN is typically 20 to 30% too narrow, by our tests."], "structure": {"cell": {"a": 9.635, "b": 6.475, "c": 7.505, "beta": 100.14}, "sites": [["Rb", "2a", 0, 0, 0], ["Rb", "2a", 0.0206, 0, 0.5188], ["Rb", "2a", 0.3353, 0, 0.3405], ["K", "2a", 0.6678, 0, 0.6449], ["As", "2a", 0.3724, 0, 0.8413], ["As", "2a", 0.6633, 0, 0.1877], ["O", "2a", 0.5634, 0, 0.9537], ["O", "4b", 0.094, 0.2911, 0.2863], ["O", "4b", 0.379, 0.2097, 0.7001]], "relaxed_in": "r²SCAN", "starting_structure": "a calculated one from the Open Quantum Materials Database"}, "values": {"r²SCAN_gap_without_the_coupling_eV": 3.87, "r²SCAN_gap_with_the_coupling_eV": 3.86, "valence_top_at": "Γ", "conduction_bottom_at": "near k = (0.33, 0.29, −0.46)", "valence_spin_splitting_meV": 0, "valence_spin_splitting_coefficient_α_eV_Å": "under 0.05", "conduction_spin_splitting_meV": 18}, "ground_state": {"method": "r²SCAN", "program": "dft", "energy_above_hull_meV_per_atom": 33, "magnetic_order": "none"}, "notes_on_the_results": {"notes": ["Without the coupling, neither edge is a threefold level that lies clear of the other bands, so no split-off energy is given.", "Spins at the valence edge: the band's two branches lie within 1 meV of each other. Near Γ they have no splitting that is linear in k, or one with a coefficient under 0.05 eV Å. The fit gives about 0.018, which is too small to be resolved here.", "Spins at the conduction edge: the band's two branches lie 18 meV apart. The edge is a valley away from the k-points at which time reversal makes them meet, so it has no linear coefficient. Of such points the band comes nearest to the edge at Γ, 20 meV higher, near which its branches part by 2αk, with α of 0.05 eV Å roughly along [2 0 3], under 0.05 along [0 1 0], and next to nothing at right angles to both."]}, "run_times": {"this_property": ["r²SCAN+SOC single point with band energies (11 atoms, 48 k-points, with a search for the band edges over many further k-points): 17 s on 16 vCPUs (AMD EPYC)."]}}